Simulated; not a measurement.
{"series": "Defects on N's site in InN, at a charge of +2, as scatterers of heat", "what_changes": "the guest", "about": "These values are gathered from the members' own records, and the series may have further members that aren't given here. A pair of members is compared in the methods that have both. The methods disagree on it if two put it in opposite orders, each by more than any stated margin, and it's otherwise too close to tell if one is within that margin. Signs are counted likewise. A percentage is null where the mean size is within the margin. Agreement between methods doesn't show that they're right.", "quantities": [{"quantity": "the thermal resistivity that 1e20 defects per cm³ add at 300 K, in m K/kW", "methods_and_checks": ["Each value is from VASP's force constants in that method, our T-matrix for one defect, and phono3py's Boltzmann equation, with our own sum over the three lowest branches. HSE06 and PBEsol take part of their force constants from r²SCAN, so the three aren't independent. Scattering by free carriers is left out, and for dopants that give them the measured added resistivity is typically four times r²SCAN's. For other impurities r²SCAN's is typically off by a factor of 1.6, either way. Both missed our pass mark of 1.5. Defects nearly always lower the conductivity, so the tally of signs says little here."], "members": [{"member": "H", "note": "It's rough in every method, for a reason that its own record gives.", "r²SCAN": 18.9, "HSE06": 17.2, "PBEsol": 18.3}, {"member": "F", "r²SCAN": 10.7, "HSE06": 10.8, "PBEsol": 11.1}], "agreement": {"all methods": {"on_each_member's_sign": {"agree": 2, "disagree": 0}, "on_each_pair's_order": {"agree": 1, "disagree": 0}}, "HSE06 against r²SCAN": {"on_each_member's_sign": {"agree": 2, "disagree": 0}, "on_each_pair's_order": {"agree": 1, "disagree": 0}, "mean_difference": -0.8, "mean_absolute_difference_as_percent_of_the_mean_size": 6.1, "mean_absolute_difference_in_changes_between_members_as_percent_of_their_mean_size": 22.0}, "PBEsol against r²SCAN": {"on_each_member's_sign": {"agree": 2, "disagree": 0}, "on_each_pair's_order": {"agree": 1, "disagree": 0}, "mean_difference": -0.1, "mean_absolute_difference_as_percent_of_the_mean_size": 3.4, "mean_absolute_difference_in_changes_between_members_as_percent_of_their_mean_size": 12.2}}}, {"quantity": "the fall in the conductivity, as a mean over directions, at 300 K with 1e20 defects per cm³, in per cent", "methods_and_checks": ["Each value is from VASP's force constants in that method, our T-matrix for one defect, and phono3py's Boltzmann equation, with our own sum over the three lowest branches. HSE06 and PBEsol take part of their force constants from r²SCAN, so the three aren't independent. Scattering by free carriers is left out, and for dopants that give them the measured added resistivity is typically four times r²SCAN's. For other impurities r²SCAN's is typically off by a factor of 1.6, either way. Both missed our pass mark of 1.5. Defects nearly always lower the conductivity, so the tally of signs says little here."], "members": [{"member": "H", "note": "It's rough in every method, for a reason that its own record gives.", "r²SCAN": 68.3, "HSE06": 68.7, "PBEsol": 66.6}, {"member": "F", "r²SCAN": 54.9, "HSE06": 58.1, "PBEsol": 54.8}], "agreement": {"margin": 1.0, "all methods": {"on_each_member's_sign": {"agree": 2, "disagree": 0}, "on_each_pair's_order": {"agree": 1, "disagree": 0}}, "HSE06 against r²SCAN": {"on_each_member's_sign": {"agree": 2, "disagree": 0}, "on_each_pair's_order": {"agree": 1, "disagree": 0}, "mean_difference": 1.8, "mean_absolute_difference_as_percent_of_the_mean_size": 2.9, "mean_absolute_difference_in_changes_between_members_as_percent_of_their_mean_size": 20.9}, "PBEsol against r²SCAN": {"on_each_member's_sign": {"agree": 2, "disagree": 0}, "on_each_pair's_order": {"agree": 1, "disagree": 0}, "mean_difference": -0.9, "mean_absolute_difference_as_percent_of_the_mean_size": 1.5, "mean_absolute_difference_in_changes_between_members_as_percent_of_their_mean_size": 11.9}}}, {"quantity": "the guest's mean stiffness against being moved alone, as a change in per cent from that of the atom that it replaces", "methods_and_checks": ["Each value is from VASP's force constants in that method, our T-matrix for one defect, and phono3py's Boltzmann equation, with our own sum over the three lowest branches. HSE06 and PBEsol take part of their force constants from r²SCAN, so the three aren't independent. Scattering by free carriers is left out, and for dopants that give them the measured added resistivity is typically four times r²SCAN's. For other impurities r²SCAN's is typically off by a factor of 1.6, either way. Both missed our pass mark of 1.5."], "members": [{"member": "H", "note": "It's rough in every method, for a reason that its own record gives.", "r²SCAN": -91.0, "HSE06": -91.0, "PBEsol": -91.0}, {"member": "F", "r²SCAN": -81.0, "HSE06": -83.0, "PBEsol": -81.0}], "agreement": {"margin": 2.0, "all methods": {"on_each_member's_sign": {"agree": 2, "disagree": 0}, "on_each_pair's_order": {"agree": 1, "disagree": 0}}, "HSE06 against r²SCAN": {"on_each_member's_sign": {"agree": 2, "disagree": 0}, "on_each_pair's_order": {"agree": 1, "disagree": 0}, "mean_difference": -1.0, "mean_absolute_difference_as_percent_of_the_mean_size": 1.2, "mean_absolute_difference_in_changes_between_members_as_percent_of_their_mean_size": 20.0}, "PBEsol against r²SCAN": {"on_each_member's_sign": {"agree": 2, "disagree": 0}, "on_each_pair's_order": {"agree": 1, "disagree": 0}, "mean_difference": 0.0, "mean_absolute_difference_as_percent_of_the_mean_size": 0.0, "mean_absolute_difference_in_changes_between_members_as_percent_of_their_mean_size": 0.0}}}]}